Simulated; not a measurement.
{"formula": "Mg2FeRh5B2", "space_group": "P4/mbm", "property": "Bader charges", "method": {"name": "r²SCAN, with Bader's analysis of the density", "program": "our DFT code", "known_error": "In our tests on over 100 crystals, our DFT code's and VASP's mean charges of an element differed by 0.01 e in the median, and by about 0.3 e at most, in perchlorates, where our DFT code's match a calculation with all the electrons."}, "notes": ["Sites are numbered by element in the order of the structure's list, and are given only where an element's atoms differ by 0.05 e or more.", "A Bader charge is not an oxidation state: in a salt it's usually smaller, and in an alloy it also counts how the atoms share the space.", "Our own script averages the atoms' charges, and gives any maximum of the density on a bond between two like atoms of a non-metal or metalloid to those atoms.", "Electrons between the atoms, as in an electride, count as an atom's unless the density has a maximum there.", "The remaining notes are on the crystal's structure and ground state.", "r²SCAN can give a metal moments that are too large, or that the real one lacks, and can choose the wrong order."], "caution": "The crystal's structure or ground state is in some doubt; see the notes after the results.", "values": {"mean_charges_e": {"Mg": 1.63, "Fe": 0.59, "Rh": -0.76, "B": -0.03}, "charges_of_unlike_sites_e": {"Rh1": -0.67, "Rh2": -0.78}, "mean_basin_volumes_Å3": {"Mg": 5.3, "Fe": 10.7, "Rh": 18.1, "B": 7.3}}, "structure": {"cell": {"a": 9.322, "c": 2.909}, "sites": [["Mg", "4g", 0.1763, 0.6763, 0], ["Fe", "2a", 0, 0, 0], ["Rh", "2c", 0, 0.5, 0.5], ["Rh", "8j", 0.0708, 0.2152, 0.5], ["B", "4g", 0.3741, 0.8741, 0]], "relaxed_in": "r²SCAN", "starting_structure": "a calculated one from the Alexandria database"}, "ground_state": {"method": "r²SCAN", "program": "our DFT code", "energy_above_hull_meV_per_atom": 0, "magnetic_order": "antiferromagnetic", "kind_of_order_is_decided_in_this_method": false}, "notes_on_the_results": {"notes": ["The remaining notes are on the crystal's structure and ground state.", "The magnetic order is undecided, since the lowest states are too close to rank with confidence."]}, "run_times": {"this_property": ["Our DFT code, r²SCAN single point with Bader charges (40 atoms, 176 k-points, spin-polarised): 3.5 min on 16 vCPUs (Intel Xeon)."]}}